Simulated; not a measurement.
{"formula": "CuInCr4S8", "space_group": "F-43m", "property": "surface energy and band edges", "of": {"face": "(3 1 1)", "terminations": ["S (out of 3 S), with S at 0.16 Å, In at 0.43 Å and 2 Cr at 0.85 Å beneath it as cut", "Cr, with 2 S (out of 3 S) at 0.75 Å and Cr at 1.45 Å beneath it as cut"]}, "method": {"name": "r²SCAN on a slab", "program": "dft"}, "notes": ["The cut isn't flat, but goes round some atoms.", "The cut breaks 8.3 Cr–S (2.44 Å), 3.6 Cu–S (2.31 Å) and 1.2 In–S (2.44 Å) bonds per nm², for the two new faces together.", "The slab's two sides differ, so its energy and stress are their means, and any pair of numbers is in the order of the terminations.", "The slab is bare and stoichiometric. A learned potential (PET-OMat) chose its cut and starting positions, from which r²SCAN relaxed it, with its middle held.", "The remaining notes are on the crystal's structure and ground state.", "r²SCAN can choose the wrong magnetic order, or give one to a crystal that really has none."], "caution": "Some of these results are doubtful; see the notes after them.", "structure": {"cell": {"a": 10.073}, "sites": [["Cu", "4a", 0, 0, 0], ["In", "4c", 0.25, 0.25, 0.25], ["Cr", "16e", 0.6304, 0.6304, 0.6304], ["S", "16e", 0.3897, 0.3897, 0.3897], ["S", "16e", 0.8676, 0.8676, 0.8676]], "relaxed_in": "r²SCAN", "starting_structure": "a calculated one from the Materials Cloud three-dimensional crystals database, as copied in the data set Massive Atomic Diversity", "slab": {"atoms": 168, "thickness_A": 18.2, "surface_cell": {"a": 12.32, "b": 14.23, "gamma": 106.6}}}, "values": {"mean_surface_energy_J_per_m2": null, "ionisation_energy_eV": null, "electron_affinity_eV": null}, "ground_state": {"method": "r²SCAN", "program": "dft", "energy_above_hull_meV_per_atom": 0, "magnetic_order": "antiferromagnetic"}, "notes_on_the_results": {"notes": ["The slab, or the cell that it's set against, may not have kept the crystal's state of spins and orbitals, since the slab has under a quarter of that cell's gap. So its figures are unreliable, and none is given as a value.", "The remaining notes are on the crystal's structure and ground state.", "In its magnetic order, a distortion strains the crystal by up to 0.3% and shifts atoms by up to 0.01 Å, which is averaged out in the structure that is given.", "Without a U, the gap in r²SCAN of a compound with moments on an open d shell can be several times too narrow."], "on_the_method": {"known_error": "None applies, since it gives no value."}}, "run_times": {"this_property": ["The learned potential PET-OMat, first guess at the structure, which DFT may not use (28 atoms): 8 s on 4 vCPUs (Intel Xeon).", "The learned potential PET-OMat, screening and relaxations of candidate slabs, 7 runs: from 12 s (at most 96 atoms) to 2.7 min (at most 200 atoms, 2 faces) on 16 vCPUs (Intel Xeon), summing to 11 min.", "r²SCAN single point, 20 runs (spin-polarised): from 24 s (28 atoms, 60 k-points) to 9.0 min (168 atoms, 6 k-points, cell with vacuum) on 16 vCPUs (AMD EPYC), summing to 61 min.", "r²SCAN single point, 4 runs (28 atoms, spin-polarised): from 23 s (3×3×3 k-mesh) to 42 s (32 k-points) on 4 vCPUs (AMD EPYC), summing to 2.3 min.", "r²SCAN single point, 4 runs (spin-polarised, cell with vacuum): from 17 min (168 atoms, 20 k-points) to 56 min (140 atoms, 30 k-points) on 32 vCPUs (Intel Xeon), summing to 2.2 h.", "r²SCAN relaxation in a fixed cell, 4 runs (spin-polarised, cell with vacuum, 5 steps): from 73 s (56 atoms, 6 k-points) to 5.1 min (168 atoms, 4 k-points) on 16 vCPUs (AMD EPYC), summing to 13 min.", "r²SCAN single point with band energies, 2 runs (bands at 14 k-points, spin-polarised, cell with vacuum): 4.9 min (84 atoms, 12 k-points) and 18 min (168 atoms, 6 k-points) on 16 vCPUs (AMD EPYC).", "r²SCAN single point with band energies (28 atoms, 18 k-points, bands at 1 k-point, spin-polarised): 23 s on 4 vCPUs (AMD EPYC).", "HSE06 single point with band energies (28 atoms, 18 k-points, bands at 1 k-point, spin-polarised): 73 s on 16 vCPUs (AMD EPYC).", "HSE06 single point (56 atoms, 6 k-points, spin-polarised, cell with vacuum): 63 min on 32 vCPUs (AMD EPYC).", "HSE06 single point, out of memory (112 atoms, 4 k-points, spin-polarised, cell with vacuum): 26 s on 16 vCPUs (AMD EPYC).", "Together these used 133 vCPU-hours.", "These runs were for 7 cuts of its faces together."]}}